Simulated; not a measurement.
{"formula": "FeCo3", "space_group": "Pnma", "property": "relaxed structure and formation energy", "method": {"name": "r²SCAN", "program": "dft", "known_error": "On magnetic metals in our tests, it missed measured formation enthalpies by 0.08 eV per atom and volumes by 2% on average. Its competing phases and elements may have used any of our builds. Put on one zero, their energies agreed within 0.13 meV per atom in nine of ten, but about one magnetic run in fifty ended in another state."}, "notes": ["A learned potential took the relaxation's first steps, and DFT finished it. No distortion of lower symmetry was looked for, except any that an order of spins or orbitals brings, so the crystal may be unstable against one.", "The hull is built from a list of measured and predicted phases of these elements, in the same method. Most of those were relaxed by a learned potential and then loosely by DFT, which in a few left the potential's cell as it was.", "In our tests the cohesive energies of 22 transition metals missed by 0.4 eV per atom on average, and a compound carries its elements' errors in proportion.", "The states at the Fermi level are averaged over about 0.1 eV.", "A label such as Co1 counts that element's sites, in the structure's order.", "The formation energy is relative to ferromagnetic bcc Fe and ferromagnetic fcc Co (lower in r²SCAN than its usual form).", "r²SCAN puts the magnetic metals Cr, Fe and Co too low in energy beside many of their compounds, so one that has been made can seem unstable, most of all where that element is among its competing phases. In our tests, the formation energies of CoSb, Co₂P, Zr₂Co, HfCo₂, FeGe, FeSi and Cr₃Si lay about 0.1 to 0.2 eV per atom above measured ones, but those of Pt's alloys with Cr or Fe (CrPt₃, FePt, FePt₃ and Fe₃Pt) lay about as far below.", "r²SCAN can give a metal moments that are too large, or that the real one lacks, and can choose the wrong order."], "values": {"formation_energy_eV_per_atom": 0.024, "energy_above_hull_meV_per_atom": 134, "cohesive_energy_eV_per_atom": 4.69, "band_gap_eV": 0.0, "states_at_fermi_level_per_eV_per_atom": 0.92, "unenhanced_sommerfeld_coefficient_mJ_per_K2_per_mol_of_atoms": 2.16, "density_g_per_cm3": 8.73, "volume_Å3_per_atom": 11.07, "magnetic_order": "ferromagnetic", "kind_of_order_is_decided_in_this_method": true, "net_moment_μB_per_formula_unit": 8.14, "dimensions_of_bonding": 3, "is_polar": false, "nearest_neighbours_Å": {"Co–Co": 2.42, "Fe–Co": 2.43}, "neighbours": {"Fe": "10 Co at 2.43 to 2.56 Å and 2 Fe at 2.57 Å [anticuboctahedron]", "Co1": "8 Co at 2.42 to 2.55 Å and 4 Fe at 2.43 to 2.54 Å [anticuboctahedron]", "Co2": "9 Co at 2.42 to 2.61 Å and 3 Fe (1 at 2.50, 1 at 2.51 and 1 at 2.56 Å) [cuboctahedron]"}, "lowest_mixture_of_other_formulas": [{"formula": "Fe3Co4", "space_group": "I4/mmm", "share_of_atoms": 0.583, "formation_energy_eV_per_atom": -0.189, "structure_is_from": "Alexandria"}, {"formula": "Co", "share_of_atoms": 0.417}], "energy_above_that_mixture_meV_per_atom": 134}, "structure": {"cell": {"a": 4.441, "b": 8.162, "c": 4.885}, "sites": [["Fe", "4c", 0.0583, 0.25, 0.1186], ["Co", "4c", 0.0657, 0.25, 0.6218], ["Co", "8d", 0.2413, 0.5046, 0.374]], "relaxed_in": "r²SCAN", "before_relaxation": {"source": "a calculated one from the Alexandria database", "space_group": "Pnma", "cell": {"a": 4.336, "b": 8.176, "c": 5.012}, "sites": [["Fe", "4c", 0.0842, 0.25, 0.1229], ["Co", "4c", 0.086, 0.25, 0.6239], ["Co", "8d", 0.2436, 0.5038, 0.3737]]}}, "notes_on_the_results": {"notes": ["Another structure of this formula, one from the Materials Project in space group Pm-3m, lies 37 meV per atom below the crystal. That structure has a formation energy of −0.013 eV per atom and 11.1 Å³ per atom, and is listed with 4 atoms in its primitive cell. On its own mesh of k-points, that structure's gap is zero in r²SCAN."]}, "run_times": {"relaxation_and_ground_state": ["The learned potential PET-OMat, first guess at the structure, which DFT may not use (16 atoms): 7 s on 4 vCPUs (AMD EPYC).", "r²SCAN single point, 2 runs (16 atoms): 21 s (48 k-points, spin-polarised) and 29 s (252 k-points, light settings) on 4 vCPUs (Intel Xeon).", "r²SCAN single point, 17 runs (16 atoms, spin-polarised): from 16 s (252 k-points, light settings) to 79 s (480 k-points) on 16 vCPUs (Intel Xeon), summing to 8.2 min.", "r²SCAN relaxation, 7 runs (16 atoms, spin-polarised): from 41 s (216 k-points, 7 steps) to 3.0 min (216 k-points, 12 steps) on 16 vCPUs (Intel Xeon), summing to 11 min.", "r²SCAN single point with band energies (16 atoms, 480 k-points, bands at 240 k-points, spin-polarised): 1.7 min on 16 vCPUs (Intel Xeon).", "Together these used 5.5 vCPU-hours."]}}